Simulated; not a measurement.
{"formula": "MgZnSe2", "space_group": "P-4m2", "property": "dielectric response", "method": {"name": "r²SCAN perturbation theory for the field, and r²SCAN+rVV10 finite displacements for the vibrations, at 0 K", "program": "dft", "known_error": "In our tests against measurements, in r²SCAN, electronic permittivities of main-group and closed-shell compounds were typically 4% too high (65 crystals), and static ones under 20 were 4% off (85, mostly measured at room temperature)."}, "notes": ["The indices and the reflectance, at normal incidence, hold well below the gap and above the vibrations, and the polarisability is by Clausius and Mossotti's relation. A single permittivity is a mean over directions, and the single index and the reflectance follow from the mean electronic permittivity. The principal indices are listed lowest first, and the birefringence is their spread.", "Tensors have x along a and y in the plane of a and b, and a Born tensor is that of the atom at its site's listed position, with a row for each direction of the field.", "The listed frequencies are harmonic, at Γ and transverse, with each degenerate set given once. Stability away from Γ wasn't calculated.", "The static permittivity is for a cell that keeps its shape, so it leaves out any part from a piezoelectric strain.", "The remaining notes are on the crystal's structure and ground state.", "The gap in r²SCAN+rVV10 is typically 20 to 30% too narrow, by our tests."], "caution": "The crystal's structure or ground state is in some doubt; see the notes after the results.", "structure": {"cell": {"a": 4.08, "c": 5.817}, "sites": [["Mg", "1a", 0, 0, 0], ["Zn", "1c", 0.5, 0.5, 0.5], ["Se", "2g", 0, 0.5, 0.2629]], "relaxed_in": "r²SCAN+rVV10", "starting_structure": "an ordered model of a disordered alloy, made by putting other elements into a structure from the Materials Project or the Crystallography Open Database and relaxing it with the learned potential PET-OMat"}, "values": {"static_permittivity": 7.95, "electronic_permittivity": 5.22, "ionic_permittivity": 2.74, "refractive_index": 2.28, "principal_refractive_indices": [2.263, 2.294, 2.294], "birefringence": 0.031, "reflectance_below_the_gap": 0.153, "electronic_polarisability_Å3_per_formula_unit": 13.5, "static_permittivity_tensor": [[8.05, 0, 0], [0, 8.05, 0], [0, 0, 7.76]], "electronic_permittivity_tensor": [[5.26, 0, 0], [0, 5.26, 0], [0, 0, 5.12]], "born_charges_e": [{"site": "Mg", "mean": 1.9, "tensor": [[1.77, 0, 0], [0, 1.77, 0], [0, 0, 2.18]]}, {"site": "Zn", "mean": 2.04, "tensor": [[2.18, 0, 0], [0, 2.18, 0], [0, 0, 1.76]]}, {"site": "Se", "mean": -1.97, "tensor": [[-2.21, 0, 0], [0, -1.73, 0], [0, 0, -1.97]]}], "infrared_active_frequencies_cm-1": [74, 198, 199, 285, 311], "permittivity_that_each_adds": [0.05, 1.08, 0.48, 0.73, 0.4], "other_optical_frequencies_cm-1": [186], "highest_polar_longitudinal_frequency_cm-1": 351}, "ground_state": {"method": "r²SCAN+rVV10", "program": "dft", "energy_above_hull_meV_per_atom": 30, "magnetic_order": "none"}, "notes_on_the_results": {"notes": ["Of the 2.74 that the ions add to the mean permittivity, 1.08 comes from the vibration at 198 cm⁻¹ (kinetic energy 54% Se and 46% Zn), 0.73 from that at 285 cm⁻¹ (75% Mg and 25% Se) and 0.48 from that at 199 cm⁻¹ (72% Zn and 28% Se). The polar vibrations' mean frequency, weighted by what each adds and taken over inverse squares, is 226 cm⁻¹. That leaves out those under 198 cm⁻¹, which together add only 0.05.", "The lowest optical vibration's kinetic energy is 58% Se, 27% Zn and 15% Mg, and the highest one's 90% Mg.", "The remaining notes are on the crystal's structure and ground state.", "Another structure of this formula, one from Alexandria in space group Pna2_1, lies 6 meV per atom below the crystal."]}, "run_times": {"this_property": ["r²SCAN+rVV10 finite-difference Γ-point phonons with their ground state (4 atoms, 150 k-points): 28 s on 4 vCPUs (AMD EPYC).", "r²SCAN DFPT permittivity and Born charges with their ground state (4 atoms, 150 k-points, further k-points of its own for the field's response): 29 s on 4 vCPUs (AMD EPYC).", "Together these used 3.8 vCPU-minutes."]}}